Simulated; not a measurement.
{"formula": "YCo3O6", "space_group": "C2/m", "property": "quasiparticle band gap", "method": {"name": "G₀W₀ from r²SCAN with the DFT code's correction for the incomplete basis, without phonons or spin–orbit coupling, but for the values that name the coupling", "program": "The DFT code, with the basis correction from", "known_error": "In our tests on 9 compounds of Fe, Co or Ni, G₀W₀ from r²SCAN with the basis correction and the self-energy's diagonal alone missed 9 measured band gaps by 0.3 eV on average (by 35% in the median) and by 0.4 at worst, and was too wide in 8 and too narrow in 1. Spin–orbit coupling was included in 7 of those tests."}, "notes": ["If the gap lies between d levels of Co, it is among the least sure in GW, and can change by over 0.5 eV with the functional that GW starts from.", "For the gap with spin–orbit coupling, each band edge is moved as the coupling moves it in r²SCAN.", "Excitons absorb light below this gap: by some tens of meV in a covalent semiconductor, by up to several tenths of an eV in an oxide, and by 1 to 4 eV where molecular ions or separate groups, such as NO₂⁻ or VO₄³⁻, hold them.", "Coordinates of k are in the reciprocal axes of the conventional cell."], "structure": {"cell": {"a": 4.877, "b": 8.441, "c": 5.483, "beta": 107.16}, "sites": [["Y", "2a", 0, 0, 0], ["Co", "2d", 0, 0.5, 0.5], ["Co", "4h", 0, 0.1685, 0.5], ["O", "4i", 0.2269, 0, 0.6914], ["O", "8j", 0.2325, 0.335, 0.6935]], "relaxed_in": "r²SCAN+U (U = 2.3 eV on Co)", "starting_structure": "a guess, made by putting other elements into another crystal's structure, and relaxing or resizing it with learned potentials"}, "values": {"band_gap_eV": 2.88, "gap_type": "indirect, but nearly direct", "valence_top_at": "near k = (0.16, 0.57, 0.35)", "conduction_bottom_at": "near k = (0.5, 0, −0.44)", "least_direct_gap_eV": 2.92, "least_direct_gap_at": "near k = (0.22, 0.72, 0.26)", "numerical_error_eV": 0.25, "quasiparticle_weight_at_valence_top": 0.68, "quasiparticle_weight_at_conduction_bottom": 0.69, "gap_between_the_same_states_in_r²SCAN_eV": 1.87, "gap_between_the_same_states_with_bare_exchange_eV": 16.6, "band_gap_with_spin_orbit_eV": 2.87, "least_direct_gap_with_spin_orbit_eV": 2.92}, "ground_state": {"method": "r²SCAN+U", "program": "dft", "energy_above_hull_meV_per_atom": 20, "band_gap_eV": 2.83, "magnetic_order": "none"}, "notes_on_the_results": {"notes": ["G₀W₀ starts from r²SCAN without the U, whose gap on this structure is 1.87 eV.", "Other k-points, in another valley or along a flat band, lie so near an edge in energy that whether the gap is direct is too close to tell. Taken at face value, the valence band is 0.01 eV lower at a point near k = (0.33, 0, −0.56) than at a point near k = (0.16, 0.57, 0.35), and the conduction band is about as high at a point near k = (0.24, 0.74, 0.23) as at a point near k = (0.5, 0, −0.44).", "On 64 k-points, with the screening and the empty bands cut off at 100 eV, G₀W₀'s gap is an unconverged 2.99 eV between the final edge states. Extrapolating the mesh, from 24 and 64 points, changes that by −0.01 eV. The DFT code's own correction for the incomplete basis, taken from two further runs on that finer mesh, one without it and one with it and with the program's own choice of bands and screening cutoff, changes it by −0.11 eV. An edge lies between the mesh's points, where the correction is interpolated. The numerical error is about ±0.25 eV, mostly from the basis. The basis's share of that error isn't measured for this crystal, but is taken as 40% of the correction, and at least 0.25 eV.", "The compact d levels of Co converge very slowly with the basis in GW, so where they form a band edge, the gap rests on the DFT code's correction for that basis, and may be off by a few tenths of an eV. Its accuracy isn't established for Co, where the error may be larger.", "Spin–orbit coupling changes r²SCAN's gap by under 0.02 eV.", "As is usual, this G₀W₀ takes only the self-energy's diagonal, and linearises the quasiparticle equation. The weights Z are from the runs without the basis correction.", "The DFT code gives the quasiparticle levels and their correction for the basis, and our own scripts extrapolate them in k-points and interpolate them onto a denser mesh of k-points."]}, "run_times": {"this_property": ["G₀W₀@r²SCAN quasiparticle energies with their ground state (10 atoms, 24 k-points, 294 bands, 100 eV screening cutoff): 25 s on 4 vCPUs (Intel Xeon).", "G₀W₀@r²SCAN quasiparticle energies with their ground state (10 atoms, 4×4×4 k-mesh, 294 bands, 100 eV screening cutoff): 12 s on 16 vCPUs (AMD EPYC).", "r²SCAN+U single point with band energies, 2 runs (10 atoms, 360 k-points): 18 s (bands at 23 k-points) and 31 s (bands at 5 k-points) on 4 vCPUs (Intel Xeon).", "G₀W₀@r²SCAN quasiparticle energies without the basis correction, with their ground state (10 atoms, 4×4×4 k-mesh, 294 bands, 100 eV screening cutoff): 66 s on 4 vCPUs (Intel Xeon).", "G₀W₀@r²SCAN quasiparticle energies with the basis correction, with their ground state (10 atoms, 4×4×4 k-mesh, 223 bands, 101 eV screening cutoff): 70 s on 4 vCPUs (Intel Xeon).", "r²SCAN single point, 2 runs (10 atoms): 8 s (100 k-points) and 13 s (360 k-points) on 4 vCPUs (AMD EPYC).", "r²SCAN single point with band energies, 3 runs (10 atoms, 100 k-points): from 14 s (bands at 65 k-points) to 20 s (bands at 154 k-points) on 4 vCPUs (AMD EPYC), summing to 50 s.", "r²SCAN+SOC single point with band energies (10 atoms, 100 k-points, with a search for the band edges over many further k-points): 6 s on 16 vCPUs (AMD EPYC).", "r²SCAN single point with band energies (10 atoms, 100 k-points, bands at 5 k-points): 13 s on 4 vCPUs (Intel Xeon).", "Together these used 24 vCPU-minutes."]}}